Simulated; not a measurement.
{"formula": "Cs2CuPdO4", "space_group": "Amm2", "property": "refractive index and optical absorption", "method": {"name": "r²SCAN by independent particles, moved to HSE06's gap, without excitons, local fields, phonons or spin–orbit coupling", "program": "dft", "known_error": "We have no test on magnets, and in our tests on 54 other crystals with direct gaps over 1.2 eV, it missed the refractive index measured below the gap by 3% on average."}, "notes": ["The onsets share the error of HSE06's gap. In our one test on a magnet of a 4d or 5d metal HSE06's gap was about 2 eV wider than the measured one, and in 44 magnetic insulators of 3d metals it missed by 0.7 eV on average.", "The remaining notes are on the crystal's structure and ground state.", "r²SCAN binds monovalent Cu in oxides too weakly against divalent Cu and the metal, by about 0.1 eV for each Cu atom in our test against measurement. So it makes Cu₂O unstable against CuO and Cu, though the real one is stable.", "r²SCAN can choose the wrong magnetic order, or give one to a crystal that really has none."], "caution": "Some of these results are doubtful; see the notes after them.", "values": {"refractive_index_at_long_wavelengths": 2.12, "electronic_permittivity": 4.71, "refractive_index_at_589_nm": 1.27, "refractive_index_at_589_nm_by_polarisation": {"along a": 0.01, "along b": 1.63, "along c": 2.17}, "birefringence_at_long_wavelengths": 1.072, "birefringence_at_589_nm": 2.163, "abbe_number": null, "onset_of_direct_absorption_at_1_per_μm_eV": 1.6, "onset_above_band_gap_eV": 0.03, "onset_of_direct_absorption_at_10_per_μm_eV": 1.63, "direct_absorption_at_589_nm_per_μm": null, "efficiency_of_an_ideal_solar_cell_0.5_μm_thick_by_direct_absorption_percent": 24.9}, "structure": {"cell": {"a": 5.703, "b": 5.275, "c": 12.281}, "sites": [["Cs", "2a", 0, 0, 0], ["Cs", "2b", 0.5, 0, 0.3742], ["Cu", "2a", 0, 0, 0.6857], ["Pd", "2b", 0.5, 0, 0.6818], ["O", "4c", 0.2286, 0, 0.5823], ["O", "4c", 0.2356, 0, 0.7855]], "relaxed_in": "r²SCAN", "starting_structure": "a calculated one from the Open Quantum Materials Database"}, "ground_state": {"method": "r²SCAN", "program": "dft", "energy_above_hull_meV_per_atom": 51, "magnetic_order": "antiferromagnetic"}, "notes_on_the_results": {"notes": ["Every transition is moved up by 1.26 eV, which makes the least direct gap 1.60 eV, as in HSE06. The band gap in HSE06 is 1.57 eV, and without phonons nothing is absorbed between the two.", "The transition across r²SCAN's least direct gap is forbidden or nearly so: its Kane energy 2|p|²/m is under 0.01 eV. The first transition at that point whose mean Kane energy is 1 eV or more lies 2.70 eV higher. But absorption is strong just above that gap, so the transition across the least direct gap doesn't describe the edge.", "The polarisations' onsets lie close together: their spread, from where one reaches 1 per μm to where all do, is 0.07 eV.", "Up to 9 eV, the mean ε₂, smoothed by 0.1 eV, has 8 peaks, of which the lowest in energy and the most prominent are 7.7 at 1.7 eV, 2.3 at 2.7 eV, 2.7 at 4.4 eV and 4.2 at 6.1 eV.", "Light of 589 nm lies above the direct gap, so the index there is the real part of a complex one, which we haven't tested and which can change fast with the wavelength. The mean index rises by 0.5264 from 656 to 486 nm, for an Abbe number of 0.5, which doesn't count, since the crystal absorbs at or near those wavelengths.", "The mean indices, the absorption, its onsets and the efficiency are from n and k averaged over the three principal polarisations, whose permittivities are the eigenvalues of the complex tensor. The electronic permittivity is the mean of those eigenvalues in the static limit, and so needn't be the mean index squared. At 589 nm the three polarisations have indices of 0.01, 1.63 and 2.17, and coefficients 4πk/λ of 9.8, 0.08 and 0.07 per μm. Where the polarisations differ much, a real film or powder can be far from their mean, depending on its grains' size and orientation. For the first polarisation, ε₁ is negative, and a flat face would reflect 97% of the light, so the coefficient says how fast light dies away inside the crystal, and not how much of a beam is absorbed. No mean absorption is given at that wavelength, since at least one polarisation both absorbs and has a negative ε₁, with a reflectance of over 90%, so its coefficient is no fair measure of its absorption. Strong transitions at lower photon energies push at least one polarisation's ε₁ near or below zero there. Local fields and those transitions' lifetimes would move and weaken that resonance, so the values at this wavelength are only rough.", "Sunlight (AM1.5G) offers 26.6 mA/cm² above the band gap of 1.57 eV, of which a film 500 nm thick on a mirror, with no reflection at its front, absorbs 21.4. With only the radiative loss of a perfect absorber with that gap, a film's efficiency would be 24.9%. That is as uncertain as the absorption near the edge.", "At photon energies where a polarisation has a negative ε₁ and an ε₂ under 0.05, it reflects light and hardly absorbs it, so its k counts as zero in the absorption, the onsets and the efficiency. That holds for a uniform film, and for these smeared lines, which have no far tails. Lines with tails could absorb much of that light, and so could a film of very fine grains, unless all three ε₁ are negative. Counting that k would raise the efficiency from 24.9 to 26.7%.", "The shift exceeds the gap that it corrects, so the strength of the absorption near the edge is uncertain. Where that absorption is strong, the index is uncertain too, even at long wavelengths. In a magnet one shift for all transitions is crude, and those within an ion's own shell, which colour many such crystals, are missing. Its magnetic order, with its orbitals, has less symmetry than the given structure, and so adds to any difference between polarisations. Domains, or warmth, would average that part out.", "HSE06 can hold up moments and open a false gap in a compound of a 4d or 5d metal that is really a metal, as many ruthenates and molybdates are.", "The remaining notes are on the crystal's structure and ground state.", "In its magnetic order, a distortion shifts atoms by up to 0.08 Å, which is averaged out in the structure that is given.", "Without a U, the gap in r²SCAN of a compound with moments on an open d shell can be several times too narrow."]}, "run_times": {"this_property": ["HSE06 single point with band energies (32 atoms, 12 k-points, bands at 7 k-points, spin-polarised): 3.7 min on 32 vCPUs (Intel Xeon).", "r²SCAN single point with independent-particle optics (32 atoms, 160 k-points, 80-point k-mesh for the optics, 315 bands, k·p interpolation between the k-points, spin-polarised): 3.1 min on 16 vCPUs (AMD EPYC).", "r²SCAN single point with independent-particle optics (32 atoms, 160 k-points, 1 k-point for the optics, 60 empty bands, spin-polarised): 4.4 min on 16 vCPUs (Intel Xeon).", "Together these used 4.0 vCPU-hours."]}}